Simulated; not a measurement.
{"formula": "Ag2BeSiSe4", "space_group": "I-4", "property": "point defect", "of": {"defect": "Si on Se's site"}, "method": {"name": "HSE06 supercell at one k-point, with the atoms held where r²SCAN left them after a search in PBEsol, and corrected for its size", "program": "VASP 6.6.1, with our DFT code for the band gap and the permittivities, and pydefect 0.10.1 for the correction", "known_error": "This sort of defect wasn't checked systematically, but donors' levels deeper than 0.1 eV were 0.3 eV from measured ones on average, and anion vacancies' 0.5 eV."}, "notes": ["Charges from +2 to −2 were calculated, in a supercell of 48 atoms whose images lie 10.7 Å apart. There, at one mean-value k-point, away from Γ, VASP relaxed 16 defect structures with PBEsol, and then, with r²SCAN, the best at each charge that the defect held. A relaxation stops, often at its first step in the second functional, once it is predicted to gain under 4 meV more in the first or 8 meV in the second, and that gain is counted. One that runs out of steps may have up to 50 meV left. The size correction (after Kumagai and Oba) uses a static permittivity of 8.9 to 9.6 by axis.", "Only the nearest neighbours are listed, so longer bonds may be left out.", "The remaining notes are on the crystal's structure and ground state.", "r²SCAN puts Cu's and Ag's filled d levels too high, so such a compound's gap is typically 0.6 to 1.1 eV too narrow, and can close."], "caution": "Some of these results are doubtful; see the notes after them.", "structure": {"cell": {"a": 5.907, "c": 10.243}, "sites": [["Ag", "2a", 0, 0, 0], ["Ag", "2c", 0, 0.5, 0.25], ["Be", "2b", 0, 0, 0.5], ["Si", "2d", 0, 0.5, 0.75], ["Se", "8g", 0.1946, 0.2484, 0.6219]], "relaxed_in": "r²SCAN", "starting_structure": "a calculated one from the Alexandria database"}, "values": {"host_band_gap_eV": 2.44, "stable_charges": [1, 0, -1], "transition_levels": [{"charges": "+1/0", "above_valence_band_eV": 0.4, "below_conduction_band_eV": 2.04}, {"charges": "0/-1", "above_valence_band_eV": 1.35, "below_conduction_band_eV": 1.09}]}, "ground_state": {"method": "r²SCAN", "program": "our DFT code", "energy_above_hull_meV_per_atom": 17, "magnetic_order": "none"}, "notes_on_the_results": {"notes": ["VASP then ran HSE06 on five of the defect's structures and on the perfect cell, with the atoms held. Those are the states that were stable in r²SCAN or might become so, and the hybrid hasn't tested any other charge. The valence-band top is the perfect cell's highest level, moved by r²SCAN's step from its k-point to the true top, and the gap of 2.4 eV is HSE06's by our DFT code.", "As the Fermi level rises through the gap, the defect's charge goes from +1 to 0, then −1. (+1/0) lies 0.40 eV above the valence-band top and 2.04 eV below the conduction-band bottom. (0/−1) lies 1.35 eV above the valence-band top and 1.09 eV below the conduction-band bottom.", "Counting from the valence-band top, the study from r²SCAN's energies, in the same gap, has (+1/0) at 0.52 eV; (0/−1) at 1.31 eV; (−1/−2) at 2.41 eV. Not all of that study's levels are settled.", "At a charge of −1, with one unpaired electron and 40% of the atoms' spin on one Si, it has 1 Be at 2.18 Å, 1 Si at 2.27 Å and 2 Ag at 2.45 Å, where Se had 1 Be at 2.24 Å, 1 Si at 2.29 Å and 2 Ag at 2.66 Å. At a charge of 0, it has 1 Be at 2.22 Å, 1 Si at 2.31 Å and 2 Ag at 2.46 Å, where Se had 1 Be at 2.24 Å, 1 Si at 2.29 Å and 2 Ag at 2.66 Å. At a charge of +1, with one unpaired electron and 39% of the atoms' spin on one Si and one Ag, it has 1 Be at 2.28 Å, 1 Si at 2.34 Å and 2 Ag at 2.47 Å, where Se had 1 Be at 2.24 Å, 1 Si at 2.29 Å and 2 Ag at 2.66 Å.", "HSE06 often makes so wide a gap too narrow, by a few tenths of an eV or, in the widest, by over 2 eV, so levels may lie further from one edge or both than is given, and one just inside the true gap may be missed."]}, "run_times": {"this_property": ["Our DFT code, r²SCAN single point (8 atoms, 4×4×4 k-mesh): 11 s on 4 vCPUs (AMD EPYC).", "Our DFT code, HSE06 single point with band energies (8 atoms, 4×4×4 k-mesh, bands at 2 k-points): 35 s on 16 vCPUs (AMD EPYC).", "Our DFT code, r²SCAN single point with band energies (8 atoms, 5×5×5 k-mesh, bands at 4 k-points): 9 s on 4 vCPUs (AMD EPYC).", "Our DFT code, r²SCAN DFPT Γ-point phonons, permittivity and Born charges with their ground state (8 atoms, 5×5×5 k-mesh, further k-points of its own for the field's response): 58 s on 16 vCPUs (AMD EPYC).", "pydefect, finite-size charge corrections, 27 runs: 2 to 5 s each on 4 vCPUs (AMD EPYC), summing to 66 s.", "Its runs, timed or not, include those on the perfect crystal, and the semilocal search for the defect's structures."]}}